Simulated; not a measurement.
{"property": "adsorption energy", "adsorbate": "Ir(MeCp)(chd)", "adsorbate_name": "(1,3-cyclohexadiene)(methylcyclopentadienyl)iridium", "adsorbate_formula": "C12H15Ir", "surface": "bare Cu(111)", "series": ["Adsorption of Ir(MeCp)(chd) on the metals, nitrides and oxides that meet in selective deposition, changing the surface"], "definition": "The energy of the slab with one adsorbate, less those of the relaxed clean slab and the free adsorbate, so that a negative one means binding. It has no zero-point, thermal or spin–orbit term.", "method": "Plane-wave PAW DFT, with a dipole correction and Gaussian smearing of 0.2 eV, extrapolated to none. r²SCAN+rVV10 relaxed the slabs at a cutoff of 570 eV with a shifted 2×2 mesh, and their energies are single points with a shifted 3×3 mesh. rev-vdW-DF2 and vdW-DF2 each relaxed the lowest structure and its references again, with no search of its own (so a looser form may be lower in it) and with the slab scaled to its own lattice, at 510 eV (570 for vdW-DF2). The free adsorbate is in a box, at Γ with 0.01 eV of smearing, relaxed from a conformer that the learned potential OrbMol chose. The DFT code's cutoffs are the middle of a smooth edge, and its single points have its search for lower electronic states. The slab's runs have no spin.", "slab": "The slab was cut from the bulk crystal, with 4 atomic layers. The lowest 2 are held at the bulk's places. Its pattern was then repeated in a wider cell. Its cell has 108 Cu, and one adsorbate on one side, which is 0.67 per nm².", "search": "The learned potential PET-MAD with D3 and another learned potential proposed poses from 240 starts and 48 further moves. DFT took a few steps in 14 trials, and went on to relax 4. The search was for the whole molecule, and didn't look for its reactions, whose products may lie much lower. A further search with PET-MAD, from 80 more starts, let the molecule's ligands slip on its metal, and DFT's trials include its best whole poses. Starts were put in contact, so a barrier may lie between the gas and a structure here.", "known_errors": "Against 16 measured energies of NH₃ and small organic molecules on Cu, Ag, Au and Pt, r²SCAN+rVV10 failed our check. It missed them by 0.22 eV on average (31% of their mean), always binding too strongly, and changes between like cases by 0.22 eV (42%). The other methods' errors in the energies were 11% in rev-vdW-DF2, 34% in vdW-DF2 and 55% in RPBE (4 cases). None of those adsorbates had Ir. Against the RPA on its own structures, on Cu, Ru, Mo and TiN, r²SCAN+rVV10 bound molecules more strongly by 0.42 eV on average (44%, in 38 cases), and atoms and radicals by 0.45 eV (12%, in 17). rev-vdW-DF2 did so by 21% and 13%. In 70 random cases, two searches that were at least as thorough as this one differed by over 0.05 eV in five (by up to 1.2 eV, or about 50%), and in a sixth only one of them found a minimum with the molecule whole. So a lower structure is missed in a few per cent or more. In 25 cases, 1.3 to 2 times the area moved the energy by 0.02 eV on average (1%), and 0.19 at most. On ten metallic faces two more held layers moved CO's and O's energies by 0.06 eV on average (2%), and by 0.13 at most.", "notes": ["A ligand has slipped or loosened, so that 5 of the molecule's 9 Ir–C bonds are still near a normal length."], "doubts": ["Some of these results are doubtful; see the notes after them."], "adsorption_energy_eV": {"r²SCAN+rVV10": -1.25, "rev-vdW-DF2": -0.79, "vdW-DF2": -0.25}, "agreement": "The 3 functionals agree on the sign. They span 1.00 eV, or 80% of r²SCAN+rVV10's value.", "in_r²SCAN+rVV10": {"geometry": {"about": "A bond here is a distance within 0.4 Å of the sum of two covalent radii, or 0.3 Å with H.", "binding": "Its Ir is bonded to 4 Cu of the surface; 3 of its C are each bonded to 1 Cu of the surface. Within the adsorbate 4 Ir–C bonds opened.", "bonds_to_the_surface": {"adsorbate Ir (which had bonds to 9 C) to surface Cu": {"ang": [2.45, 2.48, 2.8, 2.92], "bond_index_ICOBI": [0.29, 0.24, 0.17, 0.15]}, "adsorbate C (which had bonds to 2 C, 1 H and 1 Ir) to surface Cu": {"ang": [2.27, 2.29, 2.36], "bond_index_ICOBI": [0.13, 0.15, 0.11]}}, "height_of_its_lowest_Ir_over_the_outermost_Cu_ang": 2.02, "its_most_changed_bonds_free_and_adsorbed_ang": {"Ir–C": [[2.268, 4.28], [2.27, 4.273], [2.205, 3.222], [2.195, 3.176]], "C–C": [[1.431, 1.387], [1.436, 1.479], [1.438, 1.473], [1.427, 1.392]], "C–H": [[1.078, 1.093], [1.078, 1.088], [1.09, 1.096], [1.079, 1.085]]}, "largest_move_in_the_slab_but_for_H_ang": {"Cu": 0.16}, "shortest_distance_to_its_periodic_images_ang": 5.15}, "parts_of_the_energy_eV": {"straining_the_slab": 0.22, "straining_the_adsorbate": 3.96, "between_its_periodic_images_without_the_slab": -0.01, "joining_the_two_in_those_shapes": -5.42}, "rVV10's_term_within_the_whole_eV": -1.06, "bader_charges_e": {"net_on_the_adsorbate's_atoms": -0.19, "at_its_closest_bonds_before_and_after": {"adsorbate Ir (which had bonds to 9 C)": [0.56, 0.18], "adsorbate C (which had bonds to 2 C, 1 H and 1 Ir)": [-0.1, -0.14], "surface Cu": [-0.03, -0.01]}}, "dipole_of_the_free_adsorbate_debye": 1.01, "work_function_clean_and_covered_eV": [4.94, 3.8], "d_band_centre_of_the_clean_site_from_the_fermi_level_eV": {"Cu": -2.6}, "other_relaxed_structures": [{"binding": "No atom of it is within bonding distance of the surface, and it has no ordinary hydrogen bond.", "energy_from_the_same_zero_eV": -0.94}], "structure": {"about": "In Å, from the slab's nearest atom, with z along the outward normal.", "cell_ang": [[13.081, 0.0, 0.0], [-6.541, 11.329, 0.0], [0.0, 0.0, 30.0]], "adsorbate": ["Ir -3.38 1.89 1.92", "C -1.35 1.49 2.68", "C -0.73 0.16 2.55", "C -1.37 -1.11 2.98", "C 0.59 0.31 2.17", "C 0.89 1.73 2.05", "C -0.28 2.44 2.32", "H -1.65 1.64 3.72", "H -0.71 -1.97 2.83", "H -1.63 -1.05 4.05", "H -2.31 -1.30 2.45", "H 1.34 -0.47 2.21", "H 1.89 2.15 2.04", "H -0.33 3.50 2.53", "C -3.38 2.83 4.85", "C -3.73 1.33 4.92", "C -4.26 0.85 3.59", "C -5.26 1.64 2.93", "C -4.95 3.03 2.87", "C -3.69 3.37 3.46", "H -3.96 3.40 5.58", "H -2.33 3.01 5.09", "H -2.85 0.74 5.20", "H -4.48 1.14 5.70", "H -4.36 -0.23 3.48", "H -6.14 1.23 2.44", "H -5.57 3.73 2.32", "H -3.31 4.36 3.24"], "nearest_atoms_of_the_slab": ["Cu 0.00 0.00 0.00", "Cu -0.01 2.62 0.06", "Cu 2.18 1.34 -0.14", "Cu -2.19 1.31 -0.14", "Cu -4.47 2.64 -0.18", "Cu -2.24 -1.19 -0.11", "Cu -6.59 1.33 -0.13", "Cu 2.18 -1.23 -0.14", "Cu -6.61 3.87 -0.14", "Cu -4.38 0.11 0.00", "Cu 2.17 3.90 -0.14", "Cu -2.26 3.81 0.02", "Cu -4.41 5.12 -0.11", "Cu -0.03 -2.49 -0.12", "Cu -0.04 5.13 -0.11", "Cu 4.34 2.60 -0.11", "Cu -4.40 -2.43 -0.09", "Cu -2.22 -3.70 -0.11", "Cu -6.57 -1.18 -0.10", "Cu -6.58 6.36 -0.10", "Cu -8.75 0.07 -0.11"]}}, "as_the_other_functionals_relaxed_it": {"rev-vdW-DF2": {"lattice_longer_by_percent": 1.3, "bond_from_its_Ir_to_Cu_ang": 2.48}, "vdW-DF2": {"lattice_longer_by_percent": 5.4, "binding": "Its Ir is bonded to 3 Cu of the surface, in a hollow with no atom of the next layer beneath it. Within the adsorbate 4 Ir–C bonds opened.", "bond_from_its_Ir_to_Cu_ang": 2.61}}, "orbital_levels_from_the_vacuum_eV": {"about": "An empty level within 1.2 eV of the vacuum is left out.", "r²SCAN+rVV10": {"free_adsorbate": {"highest_filled": -4.77}}}, "notes_on_the_results": {"doubts": ["It counts as whole, but has 4 Ir–C bonds stretched by over 18%, and so has gone part of the way to a reaction."]}, "runs_below": "They are those on the slab with its adsorbate, and any that ran out of memory. The references' had like inputs, and are left out with their warnings. The first steps were stopped after six on purpose, which the DFT code can call a failure.", "run_times": ["run in the DFT code that needed more memory, 2 runs: 67 to 137 s each on 8 vCPUs (AMD EPYC).", "relaxations with a learned potential, and not DFT (136 atoms): 27 s on one shared H100.", "search for poses with the learned potential PET-MAD-S 1.6.0 and D3, 2 runs (136 atoms): 1,731 to 1,848 s each on 16 vCPUs (AMD EPYC).", "r²SCAN+rVV10 first steps from several poses in the DFT code, 4 runs (136 atoms): 1,602 to 3,565 s each on 8 vCPUs (AMD EPYC).", "r²SCAN+rVV10 relaxation, 5 runs (136 atoms): 1,836 to 3,961 s each on 8 vCPUs (AMD EPYC, Intel Xeon).", "r²SCAN+rVV10 single point, 2 runs (136 atoms): 709 to 2,390 s each on 16 vCPUs (Intel Xeon).", "rev-vdW-DF2 relaxation (136 atoms): 2,012 s on 8 vCPUs (Intel Xeon).", "rev-vdW-DF2 single point (136 atoms): 260 s on 16 vCPUs (Intel Xeon).", "vdW-DF2 relaxation (136 atoms): 715 s on 16 vCPUs (AMD EPYC).", "vdW-DF2 single point (136 atoms): 418 s on 32 vCPUs (Intel Xeon)."]}